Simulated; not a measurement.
{"formula": "Mg3HgS4", "space_group": "Pmn2_1", "property": "point defect", "of": {"defect": "S vacancy", "site": ["S", "4b", 0.2413, 0.3389, 0.1282]}, "method": {"name": "r²SCAN supercell at one k-point, searched from several starting structures in PBEsol, corrected for its size, and set against HSE06's band edges", "program": "VASP 6.6.1, with our DFT code for the band edges and the permittivity, and pydefect 0.10.1 for the correction", "known_error": "Seven anion vacancies' levels were 0.6 eV from measured ones on average; formation energies were 0.5 eV off for Schottky and Frenkel pairs, nearly all in halides, and a like calculation of neutral oxygen vacancies was 0.8 eV off."}, "notes": ["Charges from +2 to 0 were calculated, in a supercell of 48 atoms whose images lie 9.6 Å apart. There, at one mean-value k-point, away from Γ, VASP relaxed nine defect structures with PBEsol, and then, with r²SCAN, the best at each charge that the defect held. A relaxation stops, often at its first step in the second functional, once it is predicted to gain under 4 meV more in the first or 8 meV in the second, and that gain is counted. One that runs out of steps may have up to 50 meV left. The size correction (after Kumagai and Oba) uses a static permittivity of 8.0 to 8.7 by axis. Of three sites it is on the one that is lowest at a charge of +2, by 0.16 and 0.38 eV in PBEsol. Its other charges were started only there, and on another site its levels may differ.", "The remaining notes are on the crystal's structure and ground state.", "The gap in r²SCAN is typically 20 to 30% too narrow, by our tests."], "caution": "Some of these results are doubtful; see the notes after them.", "structure": {"cell": {"a": 8.114, "b": 7.025, "c": 6.585}, "sites": [["Mg", "2a", 0, 0.1684, 0], ["Mg", "4b", 0.2501, 0.6662, 0.0005], ["Hg", "2a", 0, 0.8333, 0.4975], ["S", "2a", 0, 0.1791, 0.6277], ["S", "2a", 0, 0.8351, 0.1064], ["S", "4b", 0.2413, 0.3389, 0.1282]], "relaxed_in": "r²SCAN", "starting_structure": "a calculated one from the Alexandria database"}, "values": {"host_band_gap_eV": 3.22, "stable_charges": [2, 0], "further_charges_may_be_stable": true, "transition_levels": [{"charges": "+2/0", "above_valence_band_eV": 1.61, "below_conduction_band_eV": 1.61}], "formation_energy_with_fermi_level_at_valence_band_top_eV": {"+2": -0.87, "+1": 1.18, "0": 2.35}, "formation_energy_with_fermi_level_in_mid_gap_eV": 2.35, "growth_for_these_energies": {"favours_the_defect": "most", "chemical_potentials_from_elements_at_0_K_eV": {"S": -0.48}, "in_equilibrium_with": ["the phases into which the crystal would decompose, in its place", "elemental Hg", "solid HgS from the Materials Project"]}, "opposite_growth": {"chemical_potentials_from_elements_at_0_K_eV": {"S": 0.0}, "in_equilibrium_with": ["the phases into which the crystal would decompose, in its place", "elemental S"], "adds_to_formation_energy_eV": 0.48}, "capture_of_a_carrier": {"charge_before": 1, "captures": "electron", "zero_phonon_line_eV": 2.05, "relaxation_energy_eV": 1.26, "mean_phonon_energy_meV": 18, "huang_rhys_factor": 69.8, "classical_barrier_to_nonradiative_capture_eV": 0.12, "emission_peak_if_radiative_eV": 0.79, "emission_width_at_300_K_eV": 0.61}}, "ground_state": {"method": "r²SCAN", "program": "our DFT code", "energy_above_hull_meV_per_atom": 29, "magnetic_order": "none"}, "notes_on_the_results": {"notes": ["Aligned by the mean electrostatic potential, HSE06's valence-band top lies 0.41 eV below r²SCAN's, and its conduction-band bottom 0.14 eV above r²SCAN's, whose gap is 2.67 eV with the supercell's settings. These values leave out spin–orbit coupling, which hardly changes the ground state's gap. Unless it is said below, a deep level stays put while those edges move, so its depth changes by that edge's shift.", "The level (+2/0) takes more than one electron at once (negative U), and there the charge +1 lies 0.44 eV higher.", "At a charge of +2, one Mg atom nearby moves 1.2 Å away from the site, and then has 4 S at 2.39 to 2.69 Å, while one other Mg atom moves 0.6 Å away from the site. At a charge of 0, one Hg atom nearby moves 1.2 Å towards the site, and then has 3 S at 3.00 to 3.08 Å and 3 Mg at 3.18 to 3.23 Å.", "These energies put the crystal 29 meV per atom above its competing phases of other formulas, which is within the functional's error, so it is taken as level with them, which narrows the chemical potentials' range or fixes them.", "At a charge of +1 the defect can capture an electron from the conduction-band bottom, which frees 2.05 eV. The atoms then move, by 13.0 amu^½ Å in mass-weighted distance, and give 1.26 eV to phonons, so the emission peaks at 0.79 eV. Of that relaxation, 0.17 eV is the correction for the cell's size, mostly for the ions' polarisation beyond it. The motion and its forces are only those within the cell. By the forces that set off that motion, the phonons' mean energy is 18 meV, and so the Huang–Rhys factor is 70. That makes the band 0.35 eV wide at half its height in the cold, and 0.61 eV at 300 K. The two states' parabolas cross 0.12 eV up, which is the classical barrier to capture without light. Any error in HSE06's gap passes into these energies. This capture is at the level (+1/0), 1.17 eV above the valence-band top and 2.05 eV below the conduction-band bottom. That isn't among the levels above, since the state at a charge of +1 misses being stable by 0.44 eV where it comes nearest. In that state, with one unpaired electron and 62% of the atoms' spin on one Hg and one S, one Mg atom nearby moves 1.2 Å away from the site, and then has 4 S at 2.40 to 2.69 Å. Stiff modes rule the phonons' mean energy, so the Huang–Rhys factor is a lower bound. In our tests in GaN, this method's emission peaks were 0.15 to 0.9 eV too low.", "No run was made at a negative charge, since the search stops where PBEsol shows no level of the defect's own for more electrons, so such a state isn't ruled out.", "With the Fermi level less than 0.44 eV above the valence-band top its energy is below zero, so it would form until it had pushed the Fermi level back.", "Only the nearest neighbours are listed, so longer bonds may be left out. HSE06 often makes so wide a gap too narrow, by a few tenths of an eV or, in the widest, by over 2 eV, so levels may lie further from one edge or both than is given, and one just inside the true gap may be missed. The edges' error also passes into the formation energies of charged states, and of those with a shallow or localised carrier."]}, "run_times": {"this_property": ["Our DFT code, r²SCAN single point (16 atoms, 36 k-points): 15 s on 4 vCPUs (AMD EPYC).", "Our DFT code, HSE06 single point (16 atoms, 36 k-points): 96 s on 16 vCPUs (AMD EPYC).", "Our DFT code, r²SCAN single point with band energies (16 atoms, 54 k-points, bands at 4 k-points): 17 s on 4 vCPUs (AMD EPYC).", "Our DFT code, r²SCAN DFPT Γ-point phonons, permittivity and Born charges with their ground state (16 atoms, 48 k-points, further k-points of its own for the field's response): 66 s on 16 vCPUs (AMD EPYC).", "pydefect, finite-size charge corrections, 9 runs: 2 to 3 s each on 4 vCPUs, summing to 19 s.", "Its runs, timed or not, include those on the perfect crystal, and any on an element, but not those behind its hull of competing phases."]}}